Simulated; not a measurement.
{"formula": "CeThS4", "space_group": "P4/mmm", "property": "Bader charges", "method": {"name": "r²SCAN, with Bader's analysis of the density", "program": "our DFT code", "known_error": "In our tests on over 100 crystals, our DFT code's and VASP's mean charges of an element differed by 0.01 e in the median, and by about 0.3 e at most, in perchlorates, where our DFT code's match a calculation with all the electrons."}, "notes": ["A Bader charge is not an oxidation state: in a salt it's usually smaller, and in an alloy it also counts how the atoms share the space.", "Our own script averages the atoms' charges, and gives any maximum of the density on a bond between two like atoms of a non-metal or metalloid to those atoms.", "The values leave out spin–orbit coupling.", "The remaining notes are on the crystal's structure and ground state.", "r²SCAN leaves the 4f electron of trivalent Ce at the Fermi level, which can make an insulator a metal. A partly filled 4f shell has several states in r²SCAN, and a calculation can end in one that is up to 0.1 eV per atom above the lowest."], "caution": "The crystal's structure or ground state is in some doubt; see the notes after the results.", "structure": {"cell": {"a": 4.685, "c": 6.619}, "sites": [["Ce", "1a", 0, 0, 0], ["Th", "1d", 0.5, 0.5, 0.5], ["S", "4i", 0, 0.5, 0.247]], "relaxed_in": "r²SCAN", "starting_structure": "a calculated one from the Alexandria database"}, "values": {"mean_charges_e": {"Ce": 2.0, "Th": 2.41, "S": -1.1}, "mean_basin_volumes_Å3": {"Ce": 18.4, "Th": 20.1, "S": 26.7}}, "ground_state": {"method": "r²SCAN", "program": "our DFT code", "energy_above_hull_meV_per_atom": 28, "magnetic_order": "none"}, "notes_on_the_results": {"notes": ["The remaining notes are on the crystal's structure and ground state.", "At its size, the gap in r²SCAN is typically 20 to 40% too narrow, by our tests, and can be under half the real one.", "Its Ce comes out tetravalent, with no moment, which is doubtful in a compound without N, O, F or Cl: in our tests Ce was trivalent in all 30 such compounds that had a gap and a measured structure, though most of their formulas ask for that. So the real crystal, if it exists, may have moments on Ce, and then a narrower gap or none, whatever the method's usual error."]}, "run_times": {"this_property": ["Our DFT code, r²SCAN single point with Bader charges (6 atoms, 256 k-points): 23 s on 4 vCPUs (Intel Xeon)."]}}